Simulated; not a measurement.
{"series": "Core levels after adsorption of aldehydes and ketones on bare Co(0001)", "what_changes": "the groups on the carbonyl", "about": "These values are gathered from the members' own records, and the series may have further members that aren't given here. A pair of members is compared in the methods that have both. The methods disagree on it if two put it in opposite orders, each by more than any stated margin, and it's otherwise too close to tell if one is within that margin. Signs are counted likewise. A percentage is null where the mean size is within the margin. Agreement between methods doesn't show that they're right.", "quantities": [{"quantity": "O 1s binding energy from the Fermi level, in eV", "methods_and_checks": ["Plane-wave PAW DFT in VASP 6.6.1, as the difference of total energies with and without a core hole, corrected on a surface for the hole's periodic images. Each functional takes the same structure, which r²SCAN+rVV10 in our DFT code relaxed, mostly from a learned potential's proposal. Each element's binding energies are tied to one measured line, so the functionals' agreement on their size shows little, and it's their changes between members that test them. The runs have a frozen core, and on our test molecules r²SCAN's 2p shifts of Al, Si, P and S were on average 6 to 7% larger than all-electron PySCF's, by up to 0.6 eV, and some metals' were off by as large a share or more. A small shift whose initial- and final-state parts nearly cancel can be off by a larger one. A member with unlike atoms of an element gives the sort that its note names. Unless the quantity names an element, that atom can be of another element from one member to the next, as the one that binds comes first. Outside metals each face has its own zero, its vacuum level, so a change of binding energy between faces includes that of their potentials, and spectra wouldn't show it as it stands. Members can differ in their site and coverage, and their own records have the known errors."], "members": [{"member": "MeCHO", "note": "1s of O in MeCHO, bonded to C, and to 3 Co of the surface", "r²SCAN": 531.35, "RPBE": 531.44, "PBEsol": 531.64}, {"member": "acetone", "note": "1s of O in acetone, bonded to C, and to 3 Co of the surface", "r²SCAN": 531.39, "RPBE": 531.46, "PBEsol": 531.66}, {"member": "butanal", "note": "1s of O in butanal, bonded to C, and to 3 Co of the surface; its sort is unchecked against measurements", "r²SCAN": 531.32, "RPBE": 531.41, "PBEsol": 531.61}], "agreement": {"margin": 0.1, "all methods": {"on_each_member's_sign": {"agree": 3, "disagree": 0}, "on_each_pair's_order": {"agree": 0, "disagree": 0, "too_close_to_tell": 3}}, "RPBE against r²SCAN": {"on_each_member's_sign": {"agree": 3, "disagree": 0}, "on_each_pair's_order": {"agree": 0, "disagree": 0, "too_close_to_tell": 3}, "mean_difference": 0.0833, "mean_absolute_difference_as_percent_of_the_mean_size": 0.0, "mean_absolute_difference_in_changes_between_members_as_percent_of_their_mean_size": null}, "PBEsol against r²SCAN": {"on_each_member's_sign": {"agree": 3, "disagree": 0}, "on_each_pair's_order": {"agree": 0, "disagree": 0, "too_close_to_tell": 3}, "mean_difference": 0.283, "mean_absolute_difference_as_percent_of_the_mean_size": 0.1, "mean_absolute_difference_in_changes_between_members_as_percent_of_their_mean_size": null}}}, {"quantity": "shift of the named atom's line from the free molecule's, in eV", "methods_and_checks": ["Plane-wave PAW DFT in VASP 6.6.1, as the difference of total energies with and without a core hole, corrected on a surface for the hole's periodic images. Each functional takes the same structure, which r²SCAN+rVV10 in our DFT code relaxed, mostly from a learned potential's proposal. Each element's binding energies are tied to one measured line, so the functionals' agreement on their size shows little, and it's their changes between members that test them. The runs have a frozen core, and on our test molecules r²SCAN's 2p shifts of Al, Si, P and S were on average 6 to 7% larger than all-electron PySCF's, by up to 0.6 eV, and some metals' were off by as large a share or more. A small shift whose initial- and final-state parts nearly cancel can be off by a larger one. A member with unlike atoms of an element gives the sort that its note names. Unless the quantity names an element, that atom can be of another element from one member to the next, as the one that binds comes first. Outside metals each face has its own zero, its vacuum level, so a change of binding energy between faces includes that of their potentials, and spectra wouldn't show it as it stands. Members can differ in their site and coverage, and their own records have the known errors."], "members": [{"member": "MeCHO", "note": "1s of O in MeCHO, bonded to C, and to 3 Co of the surface; counted from free MeCHO's O bonded to C", "r²SCAN": -2.09, "RPBE": -2.21, "PBEsol": -1.82}, {"member": "acetone", "note": "1s of O in acetone, bonded to C, and to 3 Co of the surface; counted from free acetone's O bonded to C", "r²SCAN": -1.38, "RPBE": -1.51, "PBEsol": -1.12}, {"member": "butanal", "note": "1s of O in butanal, bonded to C, and to 3 Co of the surface; counted from free butanal's O bonded to C; its sort is unchecked against measurements", "r²SCAN": -1.86, "RPBE": -1.95, "PBEsol": -1.57}], "agreement": {"margin": 0.1, "all methods": {"on_each_member's_sign": {"agree": 3, "disagree": 0}, "on_each_pair's_order": {"agree": 3, "disagree": 0}}, "RPBE against r²SCAN": {"on_each_member's_sign": {"agree": 3, "disagree": 0}, "on_each_pair's_order": {"agree": 3, "disagree": 0}, "mean_difference": -0.113, "mean_absolute_difference_as_percent_of_the_mean_size": 6.4, "mean_absolute_difference_in_changes_between_members_as_percent_of_their_mean_size": 5.6}, "PBEsol against r²SCAN": {"on_each_member's_sign": {"agree": 3, "disagree": 0}, "on_each_pair's_order": {"agree": 3, "disagree": 0}, "mean_difference": 0.273, "mean_absolute_difference_as_percent_of_the_mean_size": 15.4, "mean_absolute_difference_in_changes_between_members_as_percent_of_their_mean_size": 4.2}}}, {"quantity": "C 1s binding energy from the Fermi level, in eV", "methods_and_checks": ["Plane-wave PAW DFT in VASP 6.6.1, as the difference of total energies with and without a core hole, corrected on a surface for the hole's periodic images. Each functional takes the same structure, which r²SCAN+rVV10 in our DFT code relaxed, mostly from a learned potential's proposal. Each element's binding energies are tied to one measured line, so the functionals' agreement on their size shows little, and it's their changes between members that test them. The runs have a frozen core, and on our test molecules r²SCAN's 2p shifts of Al, Si, P and S were on average 6 to 7% larger than all-electron PySCF's, by up to 0.6 eV, and some metals' were off by as large a share or more. A small shift whose initial- and final-state parts nearly cancel can be off by a larger one. A member with unlike atoms of an element gives the sort that its note names. Unless the quantity names an element, that atom can be of another element from one member to the next, as the one that binds comes first. Outside metals each face has its own zero, its vacuum level, so a change of binding energy between faces includes that of their potentials, and spectra wouldn't show it as it stands. Members can differ in their site and coverage, and their own records have the known errors."], "members": [{"member": "MeCHO", "note": "1s of C in MeCHO, bonded to H, O and C, and to Co of the surface", "r²SCAN": 284.7, "RPBE": 284.83, "PBEsol": 284.97}, {"member": "acetone", "note": "1s of C in acetone, bonded to O and 2 C, and to Co of the surface", "r²SCAN": 284.95, "RPBE": 285.05, "PBEsol": 285.24}, {"member": "butanal", "note": "1s of C in butanal, bonded to H, O and C, and to Co of the surface; its sort is unchecked against measurements", "r²SCAN": 284.63, "RPBE": 284.76, "PBEsol": 284.9}], "agreement": {"margin": 0.1, "all methods": {"on_each_member's_sign": {"agree": 3, "disagree": 0}, "on_each_pair's_order": {"agree": 2, "disagree": 0, "too_close_to_tell": 1}}, "RPBE against r²SCAN": {"on_each_member's_sign": {"agree": 3, "disagree": 0}, "on_each_pair's_order": {"agree": 2, "disagree": 0, "too_close_to_tell": 1}, "mean_difference": 0.12, "mean_absolute_difference_as_percent_of_the_mean_size": 0.0, "mean_absolute_difference_in_changes_between_members_as_percent_of_their_mean_size": 9.4}, "PBEsol against r²SCAN": {"on_each_member's_sign": {"agree": 3, "disagree": 0}, "on_each_pair's_order": {"agree": 2, "disagree": 0, "too_close_to_tell": 1}, "mean_difference": 0.277, "mean_absolute_difference_as_percent_of_the_mean_size": 0.1, "mean_absolute_difference_in_changes_between_members_as_percent_of_their_mean_size": 6.3}}}, {"quantity": "shift from the substrate's own line, of a surface atom that the species has changed, in eV", "methods_and_checks": ["Plane-wave PAW DFT in VASP 6.6.1, as the difference of total energies with and without a core hole, corrected on a surface for the hole's periodic images. Each functional takes the same structure, which r²SCAN+rVV10 in our DFT code relaxed, mostly from a learned potential's proposal. Each element's binding energies are tied to one measured line, so the functionals' agreement on their size shows little, and it's their changes between members that test them. The runs have a frozen core, and on our test molecules r²SCAN's 2p shifts of Al, Si, P and S were on average 6 to 7% larger than all-electron PySCF's, by up to 0.6 eV, and some metals' were off by as large a share or more. A small shift whose initial- and final-state parts nearly cancel can be off by a larger one. A member with unlike atoms of an element gives the sort that its note names. Unless the quantity names an element, that atom can be of another element from one member to the next, as the one that binds comes first. Outside metals each face has its own zero, its vacuum level, so a change of binding energy between faces includes that of their potentials, and spectra wouldn't show it as it stands. Members can differ in their site and coverage, and their own records have the known errors."], "members": [{"member": "MeCHO", "note": "2p3/2 of surface Co bonded to 9 Co, and to C and O of the species; its own record has a doubt", "r²SCAN": 0.0, "RPBE": 0.0, "PBEsol": -0.03}, {"member": "acetone", "note": "2p3/2 of surface Co bonded to 9 Co, and to C and O of the species; its own record has a doubt", "r²SCAN": -0.01, "RPBE": -0.02, "PBEsol": -0.04}, {"member": "butanal", "note": "2p3/2 of surface Co bonded to 9 Co, and to C and O of the species; its own record has a doubt; its sort is unchecked against measurements", "r²SCAN": 0.01, "RPBE": 0.0, "PBEsol": -0.02}], "agreement": {"margin": 0.1, "all methods": {"on_each_member's_sign": {"agree": 0, "disagree": 0, "too_close_to_tell": 3}, "on_each_pair's_order": {"agree": 0, "disagree": 0, "too_close_to_tell": 3}}, "RPBE against r²SCAN": {"on_each_member's_sign": {"agree": 0, "disagree": 0, "too_close_to_tell": 3}, "on_each_pair's_order": {"agree": 0, "disagree": 0, "too_close_to_tell": 3}, "mean_difference": -0.00667, "mean_absolute_difference_as_percent_of_the_mean_size": null, "mean_absolute_difference_in_changes_between_members_as_percent_of_their_mean_size": null}, "PBEsol against r²SCAN": {"on_each_member's_sign": {"agree": 0, "disagree": 0, "too_close_to_tell": 3}, "on_each_pair's_order": {"agree": 0, "disagree": 0, "too_close_to_tell": 3}, "mean_difference": -0.03, "mean_absolute_difference_as_percent_of_the_mean_size": null, "mean_absolute_difference_in_changes_between_members_as_percent_of_their_mean_size": null}}}]}